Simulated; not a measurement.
{"material": "A free film of tetragonal (P4₂/nmc) Hf0.5Zr0.5O2 with (110) faces, 6 layers of cations thick, at its crystal's own lattice, with 2 × (O replaced by 2 F) on each face of the cell", "series": ["A free film of tetragonal (P4₂/nmc) Hf0.5Zr0.5O2 with (110) faces, 6 layers of cations thick, at its crystal's own lattice, with both faces ended alike. What changes is the ending.", "A free film of a compound in the phase tetragonal (P4₂/nmc) with (110) faces, 6 layers of cations thick, at its crystal's own lattice, with 2 × (O replaced by 2 F) on each face of the cell. What changes is the compound.", "A free film of Hf0.5Zr0.5O2 with faces that come from the fluorite cube's {100}, 6 layers of cations thick, at its crystal's own lattice, with 2 × (O replaced by 2 F) on each face of the cell. What changes is the phase and its face.", "A free film of tetragonal (P4₂/nmc) Hf0.5Zr0.5O2 with (110) faces, 6 layers of cations thick, at its crystal's own lattice, with n × (O replaced by 2 F) on each face of the cell. What changes is the number n.", "A free film of tetragonal (P4₂/nmc) Hf0.5Zr0.5O2 with (110) faces, at its crystal's own lattice, with 2 × (O replaced by 2 F) on each face of the cell. What changes is the thickness."], "method": "Plane-wave PAW DFT in VASP 6.6.1, with static nuclei and a 600 eV cutoff, on a neutral periodic film of Hf6Zr6O20F8 with 14 Å of vacuum and a dipole correction. It was cut from the crystal's r²SCAN+rVV10 structure (indexed on a cell of 3.580, 3.580 and 5.181 Å at 90.0°, 90.0° and 90.0°), with a face of 5.062 × 5.181 Å at 90.0°. Hf and Zr fill alternate planes, which cross the film. Energies are on a 2×2 k-mesh that is shifted off Γ. Levels are on a 2×2 one with Γ, which can miss a band's edge, and so are HSE06's energies, as differences from r²SCAN+rVV10's. One-shot HSE06 is HSE06's energy and levels on r²SCAN+rVV10's orbitals, without self-consistency. There is no vibrational energy, substrate or electrode. The learned potential PET-MAD, with an electrostatic term of ours, relaxed 522 arrangements of a face on 1 cut of the crystal, with the inside held, and then 42 whole films. It also relaxed 6 starts made from the forms that like films take at another thickness or strain, in a smaller cell or in a like compound, or from its own with Hf and Zr exchanged. With steps from PET-MAD, r²SCAN+rVV10 relaxed 4 structures, and this is the lowest that keeps the phase. The others ended +0.04, -0.13 and -0.72 eV from it. No larger cell was searched, and no other phase unless this film or a like one fell into it. Every atom was free, with no symmetry. The other functionals' values are single points on that structure and on its crystal's. By our own marks, a film keeps its phase if at most a twentieth of its middle layers' bonds break, as few are new, and as vectors they lie within 0.3 Å of the crystal's on average, and keep 40% of the differences between their lengths. A bond that moves by over 1.2 Å counts as broken.", "known_errors": ["We have no measured energy for this sort of ending.", "The crystals' ionisation energies in HSE06, one-shot or self-consistent, against 9 from photoemission on oxides and GaN: 7% off on average (our mark is 10%), and 3 are too large in size; the changes between them are 71% off (mark 50%), and 24 of 27 go the right way. This missed our marks.", "A search with twice the effort, from another seed, found a lower form, by over 0.02 J/m², in 3 of 34 films with an ending or moved ions that keep their phase. The largest gain was 0.09 J/m², or 8% of their mean surface energy.", "The records give the forms so found, but a film with no such start may have missed as much.", "In PBEsol, Quantum ESPRESSO's energies for each area differ from VASP's by 1.1% on average, in 82 of our bare films.", "On average over the 306 of our bare Hf0.5Zr0.5O2 films that had both, one-shot HSE06 differs from self-consistent HSE06 by 0.2% in the energy for each area, +0.05 eV (+0.6%) in the ionisation energy and +0.13 eV (+2.4%) in the gap."], "doubts": ["Some of these results are doubtful; see the notes after them."], "thickness_at_the_crystal's_density_nm": 1.52, "r²SCAN+rVV10_phase": "Of the 48 bonds that its middle has as cut, it has broken 0, and it has made 0 new. As vectors they lie 0.09 Å from the crystal's, and have 88% of the differences between their lengths. The coordination there is 6.7. So it keeps its phase. It is only metastable, as another film that was found lies 0.72 eV a cell (60 meV per cation) lower in r²SCAN+rVV10, at the same lattice. Of the 48 bonds that that one's middle has as cut, it has broken 8, and it has made 0 new. As vectors they lie 0.59 Å from the crystal's, and have 118% of the differences between their lengths. The coordination there is 6.8. So it has left its phase, as it was cut. Of the compound's crystals that we calculated, each turned and strained to fit, the nearest to its middle is monoclinic (P2₁/c), with the atoms a root-mean-square 0.03 Å off, and the next is antipolar orthorhombic (Pbca), at 0.34 Å.", "energies": {"about": "The film's energy over that of its crystal and the gases, for the area of its two faces, so it's their mean. The cell takes up 8 HF and gives off 4 H2O, as free molecules at 0 K.", "surface_energy_J_per_m2": {"r²SCAN+rVV10": -1.367, "r²SCAN": -1.516, "PBEsol": -1.253, "LDA": -1.408, "one-shot HSE06": -1.362, "HSE06": -1.364}, "the_compound's_usual_phase": "monoclinic (P2₁/c)", "the_film's_energy_over_that_phase's_crystal_and_the_gases_meV_per_cation": {"r²SCAN+rVV10": -278.0, "r²SCAN": -299.4, "PBEsol": -235.2, "LDA": -299.3, "one-shot HSE06": -245.7, "HSE06": -247.2}, "its_own_crystal's_part_of_that_meV_per_cation": {"r²SCAN+rVV10": 94.9, "r²SCAN": 114.1, "PBEsol": 106.6, "LDA": 84.7, "one-shot HSE06": 125.9, "HSE06": 124.8}, "coverage": "7.63 × (O replaced by 2 F) per nm²", "energy_of_the_change_from_the_bare_film_eV": {"for": "each (O replaced by 2 F)", "r²SCAN+rVV10": -2.913, "r²SCAN": -2.812, "PBEsol": -2.55, "LDA": -2.943, "one-shot HSE06": -2.599, "HSE06": -2.598, "methods_agree_on_the_sign": "yes"}}, "r²SCAN+rVV10_stress": {"about": "The film's stress beyond its crystal's, as the mean of its two faces. It's positive where a face would shrink, and x is along the cell's first axis.", "surface_stress_N_per_m": {"xx": 0.5, "yy": -1.42, "xy": 0.01}}, "levels_eV": {"the_top's_vacuum_over_the_bottom's": {"r²SCAN+rVV10": 0.0, "r²SCAN": 0.0, "PBEsol": 0.0, "LDA": 0.0, "HSE06": 0.0}, "about_the_edges": "Against the vacuum beside each face. The film's own edges are its last filled and first empty levels, wherever in the film they lie. The crystal's edges are those of the bulk, placed by the mean potential at the middle layers' cations, so they leave out surface states and confinement.", "the_film's_own_edges": {"r²SCAN+rVV10": {"top": {"ionisation_energy": 8.02, "electron_affinity": 3.3}, "bottom": {"ionisation_energy": 8.02, "electron_affinity": 3.3}, "gap": 4.72}, "one-shot HSE06": {"top": {"ionisation_energy": 8.79, "electron_affinity": 2.79}, "bottom": {"ionisation_energy": 8.79, "electron_affinity": 2.79}, "gap": 6.0}, "HSE06": {"top": {"ionisation_energy": 8.83, "electron_affinity": 2.92}, "bottom": {"ionisation_energy": 8.83, "electron_affinity": 2.92}, "gap": 5.91}}, "the_crystal's_edges": {"r²SCAN+rVV10": {"top": {"ionisation_energy": 8.32, "electron_affinity": 3.51}, "bottom": {"ionisation_energy": 8.32, "electron_affinity": 3.51}, "gap": 4.81}, "one-shot HSE06": {"top": {"ionisation_energy": 9.03, "electron_affinity": 3.0}, "bottom": {"ionisation_energy": 9.03, "electron_affinity": 3.0}, "gap": 6.03}, "HSE06": {"top": {"ionisation_energy": 9.09, "electron_affinity": 3.15}, "bottom": {"ionisation_energy": 9.09, "electron_affinity": 3.15}, "gap": 5.94}}, "change_in_the_crystal's_ionisation_energy_from_the_bare_film_as_the_faces'_mean": {"r²SCAN+rVV10": 0.15, "one-shot HSE06": 0.16, "HSE06": 0.2, "methods_agree_on_the_sign": "yes"}}, "r²SCAN+rVV10_structure": {"about": "Coordinations are Hoppe's effective ones, with their weighted bond lengths. An anion's charge is Bader's, with its hydrogens'. A face's anions are those down to 1.2 Å under its outer layer of cations.", "space_group_within_0.05_A": "P2", "its_cut_leaves_two_like_faces": true, "the_crystal": {"coordination": 6.7, "bond_A": 2.15, "bader_charge_e": 2.68, "anions": ["8 O on 4 cations at 2.22 Å, -1.34 e"]}, "layers_of_cations_from_the_top": {"coordination": [6.9, 6.6, 6.7, 6.7, 6.6, 6.9], "bond_A": [2.094, 2.136, 2.15, 2.15, 2.136, 2.094], "bader_charge_e": [2.77, 2.68, 2.68, 2.68, 2.68, 2.77]}, "spacings_between_them_A": [2.671, 2.488, 2.54, 2.488, 2.671], "their_changes_from_the_crystal's_percent": [5.5, -1.7, 0.4, -1.7, 5.5], "each_face's_anions_and_any_foreign_ones_inside": {"top": ["4 F on 2 cations at 2.11 Å, -0.74 e", "2 O on 3 cations at 2.10 Å, -1.32 e"], "bottom": ["4 F on 2 cations at 2.11 Å, -0.74 e", "2 O on 3 cations at 2.10 Å, -1.32 e"]}, "cell_A": [[5.062, 0.0, 0.0], [0.0, 5.181, 0.0], [0.0, 0.0, 29.2]], "fractional_positions": {"F": "0.2001 0.6867 0.7599; 0.6972 0.8156 0.7597; 0.2907 0.2121 0.7492; 0.7867 0.2993 0.7488; 0.7138 0.2990 0.2512; 0.2098 0.2119 0.2508; 0.8033 0.8153 0.2403; 0.3003 0.6864 0.2401", "Zr": "0.9972 0.9766 0.7202; 0.5158 0.0169 0.6289; 0.9998 0.9981 0.5435; 0.5007 0.9980 0.4565; 0.9847 0.0166 0.3711; 0.5034 0.9763 0.2798", "Hf": "0.4964 0.5306 0.7201; 0.0149 0.4841 0.6285; 0.4989 0.5016 0.5435; 0.0015 0.5015 0.4565; 0.4856 0.4839 0.3715; 0.0041 0.5304 0.2799", "O": "0.3275 0.8472 0.6830; 0.8248 0.6581 0.6819; 0.3536 0.3578 0.6642; 0.8583 0.1491 0.6638; 0.7727 0.7862 0.5893; 0.2725 0.7122 0.5892; 0.2570 0.2077 0.5847; 0.7563 0.2970 0.5845; 0.2503 0.7952 0.5000; 0.7503 0.6996 0.5000; 0.7503 0.1977 0.5000; 0.2503 0.3037 0.5000; 0.7442 0.2968 0.4155; 0.2435 0.2075 0.4154; 0.2281 0.7120 0.4108; 0.7278 0.7860 0.4107; 0.6422 0.1489 0.3362; 0.1469 0.3576 0.3358; 0.6757 0.6579 0.3181; 0.1730 0.8470 0.3170"}}, "notes_on_the_results": {"doubts": ["Any faces with which it leaves its phase are passed over, so its faces needn't be those that it has at other thicknesses.", "The bare film that its change counts from is only metastable, 0.64 J/m² over one that has left the phase, in r²SCAN+rVV10.", "No barrier towards the lower film was calculated, so this one may only rest on a shoulder on the way there."]}, "run_times": ["a crystal's r²SCAN+rVV10 relaxation in VASP, with steps from PET-MAD, 5 runs (12 to 24 atoms): 246 to 776 s each on 16 vCPUs (AMD EPYC, Intel Xeon).", "a search of the faces with the learned potential PET-MAD, 5 runs (36 to 40 atoms): 137 to 513 s each on 16 vCPUs (AMD EPYC, Intel Xeon).", "a film's r²SCAN+rVV10 relaxation in VASP, with steps from PET-MAD, 7 runs (36 to 40 atoms): 490 to 2,005 s each on 16 vCPUs (AMD EPYC, Intel Xeon).", "relaxations with the learned potential PET-MAD, 7 runs (36 to 40 atoms): 35 to 80 s each on 8 vCPUs (AMD EPYC, Intel Xeon).", "a film's single points in VASP, in r²SCAN+rVV10, r²SCAN, PBEsol and the LDA, with Bader's charges by critic2, 2 runs (36 to 40 atoms): 572 to 596 s each on 16 vCPUs (AMD EPYC).", "a film's one-shot HSE06 single point in VASP, after one in r²SCAN+rVV10, 2 runs (36 to 40 atoms): 319 to 396 s each on 16 vCPUs (AMD EPYC, Intel Xeon).", "a film's HSE06 single point in VASP, after one in r²SCAN+rVV10, 2 runs (36 to 40 atoms): 2,880 to 3,234 s each on 32 vCPUs (AMD EPYC).", "a crystal's single points in VASP, in r²SCAN+rVV10, r²SCAN, PBEsol and the LDA, with Bader's charges by critic2 (12 atoms): 136 s on 8 vCPUs (Intel Xeon).", "a crystal's one-shot HSE06 single point in VASP, after one in r²SCAN+rVV10, 3 runs (12 atoms): 97 to 210 s each on 8 vCPUs (AMD EPYC).", "a crystal's HSE06 single point in VASP, after one in r²SCAN+rVV10 (12 atoms): 750 s on 16 vCPUs (AMD EPYC).", "a crystal's single points in VASP, in r²SCAN+rVV10, r²SCAN, PBEsol and the LDA, with Bader's charges by critic2, 2 runs (12 atoms): 192 to 322 s each on 16 vCPUs (AMD EPYC).", "a crystal's HSE06 single point in VASP, after one in r²SCAN+rVV10, 2 runs (12 atoms): 929 to 1,123 s each on 32 vCPUs (AMD EPYC).", "a molecule's r²SCAN+rVV10 relaxation in VASP, and its single points in the other functionals, 2 runs (2 to 3 atoms): 457 to 496 s each on 16 vCPUs (AMD EPYC)."]}